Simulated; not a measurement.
{"formula": "Co(C4H6N8)(N3)2", "space_group": "P-1", "property": "refractive index and optical absorption", "method": {"name": "r²SCAN+rVV10 by independent particles, moved to HSE06's gap, without excitons, local fields, phonons or spin–orbit coupling", "program": "dft", "known_error": "We have no test on magnets, and in our tests on 54 other crystals with direct gaps over 1.2 eV, it missed the refractive index measured below the gap by 3% on average."}, "notes": ["HSE06 can open a false gap in a magnetic chalcogenide, pnictide or intermetallic compound of V, Cr, Fe, Co or Ni that is really a metal, or make a real gap far too wide: in one of our tests three times the measured one.", "The onsets share the error of HSE06's gap. In our tests on 44 magnetic insulators of 3d metals, HSE06 missed the measured gap, mostly an edge of absorption, by 0.7 eV on average, and was usually too wide.", "The remaining notes are on the crystal's structure and ground state.", "r²SCAN makes azides too stable beside N₂. So an azide can seem stable though the real one would release energy by giving off N₂.", "Without a U, the gap in r²SCAN+rVV10 of a compound with moments on an open d shell can be several times too narrow.", "r²SCAN+rVV10 can choose the wrong magnetic order, or give one to a crystal that really has none."], "caution": "Some of these results are doubtful; see the notes after them.", "structure": {"cell": {"a": 5.238, "b": 5.933, "c": 8.521, "alpha": 70.73, "beta": 89.6, "gamma": 83.48}, "sites": [["Co", "1a", 0, 0, 0], ["C", "2i", 0.069, 0.3762, 0.5089], ["C", "2i", 0.0856, 0.2375, 0.2589], ["N", "2i", 0.0323, 0.7094, 0.6165], ["N", "2i", 0.0853, 0.8356, 0.8206], ["N", "2i", 0.2704, 0.2469, 0.8979], ["N", "2i", 0.2805, 0.7467, 0.6204], ["N", "2i", 0.292, 0.7667, 0.1642], ["N", "2i", 0.3096, 0.8221, 0.7439], ["N", "2i", 0.4892, 0.2354, 0.8692], ["H", "2i", 0.0376, 0.2512, 0.6314], ["H", "2i", 0.2742, 0.3823, 0.4891], ["H", "2i", 0.2866, 0.2457, 0.2315]], "relaxed_in": "r²SCAN+rVV10", "starting_structure": "a measured one from the Crystallography Open Database"}, "values": {"refractive_index_at_long_wavelengths": 1.81, "electronic_permittivity": 3.27, "refractive_index_at_589_nm": 1.85, "refractive_index_at_589_nm_by_polarisation": {"at 39° from b": 1.54, "at 21° from c": 1.75, "at 10° from a": 2.19}, "birefringence_at_long_wavelengths": 0.605, "birefringence_at_589_nm": 0.659, "abbe_number": 28, "onset_of_direct_absorption_at_1_per_μm_eV": 4.1, "onset_above_band_gap_eV": 0.6, "onset_of_direct_absorption_at_10_per_μm_eV": 4.14, "direct_absorption_at_589_nm_per_μm": 0, "efficiency_of_an_ideal_solar_cell_0.5_μm_thick_by_direct_absorption_percent": 0.3}, "ground_state": {"method": "r²SCAN+rVV10", "program": "dft", "energy_above_hull_meV_per_atom": 369, "magnetic_order": "antiferromagnetic"}, "notes_on_the_results": {"notes": ["Every transition is moved up by 2.20 eV, which makes the least direct gap 3.53 eV, as in HSE06. The band gap in HSE06 is 3.50 eV, and without phonons nothing is absorbed between the two.", "The transition across r²SCAN+rVV10's least direct gap is forbidden or nearly so: its Kane energy 2|p|²/m is under 0.01 eV. No transition at that point up to 3.0 eV higher has a mean Kane energy of 1 eV.", "Direct absorption that is under 1 per μm, but can still matter in a thick piece, begins at the least direct gap of 3.53 eV.", "Some polarisation reaches 1 per μm at 3.85 eV, and each has done so by 4.95 eV. But they don't all reach it at once until 5.69 eV.", "Up to 11 eV, the mean ε₂, smoothed, has 7 peaks, of which the lowest in energy and the most prominent are 1.3 at 4.2 eV, 2.3 at 5.8 eV, 3.0 at 7.3 eV and 7.1 at 8.6 eV.", "The shift exceeds the gap that it corrects, so the strength of the absorption near the edge is uncertain. Where that absorption is strong, the index is uncertain too, even at long wavelengths. In a magnet one shift for all transitions is crude, and those within an ion's own shell, which colour many such crystals, are missing. Local fields would lower the index and the absorption most for light polarised perpendicular to its layers. In our tests on four layered semiconductors, that index less the one within the layers was 0.2 to 0.6 too high, so a large birefringence may be half the real one, and a small one many times too small or of the wrong sign.", "The remaining notes are on the crystal's structure and ground state.", "Its volume ends 6% smaller than in the measured structure from which it began. The calculation leaves out thermal and zero-point expansion."]}, "run_times": {"this_property": ["HSE06 single point with band energies (50 atoms, 18 k-points, bands at 7 k-points, spin-polarised): 2.2 min on 16 vCPUs (AMD EPYC).", "r²SCAN+rVV10 single point with independent-particle optics, 2 runs (50 atoms, 80 k-points, spin-polarised): 15 min (1 k-point for the optics, 70 empty bands) and 50 min (131 empty bands) on 16 vCPUs (AMD EPYC).", "Together these used 18 vCPU-hours."]}}